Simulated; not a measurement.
{"reaction": "Mg(NHtBu)2 → Mg(NHtBu) + NHtBu", "what": "Loss of NHtBu from bis(tert-butylamido)magnesium as a radical, in the gas", "ligands": {"NHtBu": "tert-butylamido"}, "about": "Each species is calculated as one uncharged molecule in vacuum, in its lowest form found, whatever its form in a real solid, liquid or vapour. Molecules are chosen to fill series, and some have never been made.", "series": ["Loss of NHtBu from M(NHtBu)2 as a radical, in the gas", "Loss of X from MgX2 as a radical, in the gas", "Loss of NHtBu from Mg(NHtBu)Z as a radical, in the gas"], "method": {"program": "The DFT code, in Gaussian basis sets, with all electrons and scalar relativity (X2C).", "structures": "Shapes, conformers and spins were searched with the learned potential OrbMol-v2. The lowest few of each spin were then relaxed in PBE0-D3(BJ), which also gave the harmonic vibrations. That used x2c-TZVPPall on C and H, and the energies' basis on other atoms.", "energies": "Single points on those structures, each with a search for lower electronic states, in x2c-TZVPPall (quadruple zeta from K on) with added diffuse functions, and with no counterpoise correction. Open shells are unrestricted, and so is a singlet where that lowers it. Each species has the spin that is lowest in ωB97M-V, which is the main method. ωB97M(2) is a double hybrid.", "CCSD(T)": "On restricted Hartree–Fock orbitals, in x2c-TZVPPall, plus MP2's change on going to x2c-QZVPPall with added diffuse functions. Hf to Hg instead have cc-pwCVTZ-PP and cc-pwCVQZ-PP, with core potentials. The valence is correlated, with any shells just under it, and the rest is frozen. It isn't extrapolated to a complete basis.", "thermal_terms": "An ideal gas at 1 bar, of rigid rotors with PBE0-D3(BJ)'s unscaled harmonic vibrations. The entropy of modes under about 100 cm⁻¹ is damped by Grimme's formula. Only one conformer counts, so entropies and free energies of floppy molecules are rough. All the methods share these terms, and the spin–orbit shift.", "charges_and_bond_orders": "Intrinsic charges and spin populations come from the DFT code's own form of intrinsic atomic orbitals, and bond orders are Wiberg–Mayer indices in similar orbitals.", "spin_orbit_coupling": "Only degenerate radicals' first-order lowering is counted, from their PBE0 orbitals, or for a free atom from the DFT code's built-in PBE atom."}, "check_against_measurements": "This reaction counts as unchecked, as the check had too few cases like it. On 36 measured main-group bond enthalpies (nearly all to H, halogens or alkyls, and none of them to Ga or In), ωB97M-V is off by a mean of 10 kJ/mol (3.1%), and passes the marks that were set beforehand.", "check_of_the_search": "Of 139 random reactions that were searched again, with 2.5 times the effort and other random starts, 0 of 263 species and 2 of 32 saddles came out over 4 kJ/mol lower. The largest fall in a barrier was 41 kJ/mol (13%). The reaction enthalpies moved by a mean of 0.1 kJ/mol (0.04%). That leaves out 1 whose repeat hadn't ended.", "products_less_reactants": {"enthalpy_at_298_K_kJ_per_mol": {"ωB97M-V": 333.6, "PBE0-D3(BJ)": 304.7, "r²SCAN-D4": 299.3, "ωB97M(2)": 320.0, "CCSD(T)": 331.5}, "agreement": "The 5 values agree on its sign. They span 34 kJ/mol, or 10% of ωB97M-V's.", "its_parts_kJ_per_mol": {"ωB97M-V electronic energy": 342.3, "spin–orbit shift": 0.0, "PBE0-D3(BJ) zero-point energy": -8.4, "heating to 298 K": -0.3}, "PBE0-D3(BJ)_entropy_at_298_K_J_per_mol_K": 183, "ωB97M-V_Gibbs_energy_at_1_bar_kJ_per_mol": {"298 K": 279, "500 K": 238, "700 K": 198}, "D3(BJ)_dispersion's_part_of_PBE0's_value_kJ_per_mol": 9.1}, "the_broken_bond_in_PBE0-D3(BJ)": {"ligand": "NHtBu", "distances_Å": {"Mg–N": 1.898}, "bond_order": 0.42, "relaxed_force_constant_N_per_m": 262, "ligand's_intrinsic_charge_e": -0.8, "ligand's_Bader_charge_e": -0.84, "electronic_energy_to_part_the_unrelaxed_fragments_kJ_per_mol": 319, "their_relaxation_afterwards_kJ_per_mol": {"the rest": -2, "the ligand": -5}}, "ceilings_on_the_rate": {"method": "A rough ceiling, as no path was searched: the equilibrium constant, times the rate at which the two products would rejoin if every collision of hard spheres 5 Å across did so, and at most kT/h. A barrier to rejoining, a change of spin or the need to line up makes the real rate lower, perhaps by powers of ten. It's the forward rate alone, in the high-pressure limit, so a small molecule at a reactor's pressure can be far slower, and a surface far faster. The rates aren't checked against measurements, and an error of 10 kJ/mol changes one 8-fold at 300 °C. The methods share their entropies, whose error can be tenfold too, and isn't in the spread.", "200 °C": {"log10_of_the_rate_per_s": {"ωB97M-V": -17.1, "PBE0-D3(BJ)": -14.0, "r²SCAN-D4": -13.4, "ωB97M(2)": -15.6, "CCSD(T)": -16.9}, "spread_across_methods_in_powers_of_ten": 3.8, "in_ωB97M-V": {"set_by": "the products' parting", "ΔH_kJ_per_mol": 332, "log10_of_the_prefactor_of_exp(−ΔH/RT)_per_s": 19.5}}, "300 °C": {"log10_of_the_rate_per_s": {"ωB97M-V": -10.7, "PBE0-D3(BJ)": -8.0, "r²SCAN-D4": -7.5, "ωB97M(2)": -9.4, "CCSD(T)": -10.5}, "spread_across_methods_in_powers_of_ten": 3.1, "in_ωB97M-V": {"set_by": "the products' parting", "ΔH_kJ_per_mol": 330, "log10_of_the_prefactor_of_exp(−ΔH/RT)_per_s": 19.5}}, "400 °C": {"log10_of_the_rate_per_s": {"ωB97M-V": -6.1, "PBE0-D3(BJ)": -3.9, "r²SCAN-D4": -3.4, "ωB97M(2)": -5.0, "CCSD(T)": -5.9}, "spread_across_methods_in_powers_of_ten": 2.7, "in_ωB97M-V": {"set_by": "the products' parting", "ΔH_kJ_per_mol": 329, "log10_of_the_prefactor_of_exp(−ΔH/RT)_per_s": 19.4}}}, "species": [{"species": "Mg(NHtBu)2", "name": "bis(tert-butylamido)magnesium", "formula": "C8H20MgN2", "spin": "singlet", "starts_relaxed": {"by the learned potential": 32, "by DFT, until clearly higher": 2}, "in_PBE0-D3(BJ)": {"bonds_to_the_centre": [{"ligand": "NHtBu", "count": 2, "distances_Å": {"Mg–N": 1.898}, "bond_order": 0.42, "relaxed_force_constant_N_per_m": 262, "ligand's_intrinsic_charge_e": -0.8}], "angles_degrees": {"N–Mg–N": [177]}, "centre's_charge_e": {"intrinsic": 1.6, "Bader": 1.69}, "dipole_moment_D": 0.11, "highest_filled_level_eV": -5.67, "orbital_gap_eV": 5.02, "zero_point_energy_kJ_per_mol": 719.0, "entropy_at_298_K_J_per_mol_K": 514, "strongest_harmonic_infrared_bands_[cm⁻¹,km/mol]": [[1251, 189], [3001, 108], [3032, 124], [3112, 123], [3121, 188]], "atoms_Å": "Mg 0.000 0.000 0.000; C 3.540 0.673 -1.730; C 2.162 1.305 -1.512; C 1.911 2.347 -2.604; C 2.145 1.997 -0.153; N 1.121 0.296 -1.503; H 3.746 -0.059 -0.947; H 4.338 1.421 -1.732; H 3.565 0.152 -2.690; H 1.895 1.866 -3.585; H 0.942 2.826 -2.452; H 2.685 3.120 -2.621; H 1.171 2.469 0.029; H 2.899 2.781 -0.078; H 2.351 1.276 0.649; H 1.099 -0.198 -2.384; C -0.970 -0.089 3.877; C -0.795 -0.994 2.655; C 0.681 -1.354 2.513; C -1.603 -2.277 2.862; N -1.197 -0.313 1.439; H -0.382 0.823 3.756; H -0.662 -0.585 4.802; H -2.018 0.200 3.982; H 1.064 -1.881 3.388; H 1.289 -0.449 2.392; H 0.838 -2.011 1.649; H -1.308 -2.806 3.772; H -1.471 -2.946 2.009; H -2.667 -2.041 2.940; H -2.169 -0.043 1.491"}}, {"species": "Mg(NHtBu)", "name": "(tert-butylamido)magnesium", "formula": "C4H10MgN", "spin": "doublet", "⟨S²⟩_in_ωB97M-V": 0.751, "starts_relaxed": {"by the learned potential": 24, "by DFT, until clearly higher": 1}, "in_PBE0-D3(BJ)": {"bonds_to_the_centre": [{"ligand": "NHtBu", "count": 1, "distances_Å": {"Mg–N": 1.913}, "bond_order": 0.4, "relaxed_force_constant_N_per_m": 241, "ligand's_intrinsic_charge_e": -0.87}], "centre's_charge_e": {"intrinsic": 0.87, "Bader": 0.85}, "centre's_intrinsic_spin_population": 0.86, "dipole_moment_D": 0.82, "highest_filled_level_eV": -5.05, "orbital_gap_eV": 2.89, "zero_point_energy_kJ_per_mol": 358.7, "entropy_at_298_K_J_per_mol_K": 366, "strongest_harmonic_infrared_bands_[cm⁻¹,km/mol]": [[1252, 97], [1382, 39], [3011, 42], [3032, 61], [3119, 134]], "atoms_Å": "Mg 0.000 0.000 0.000; C 1.900 3.597 -0.168; C 0.995 2.767 0.746; C -0.461 3.053 0.393; C 1.244 3.176 2.200; N 1.235 1.348 0.561; H 1.732 4.670 -0.044; H 2.950 3.393 0.056; H 1.723 3.332 -1.212; H -1.132 2.482 1.045; H -0.663 2.784 -0.649; H -0.708 4.109 0.513; H 0.592 2.608 2.867; H 1.065 4.243 2.360; H 2.278 2.963 2.480; H 2.197 1.129 0.792"}}, {"species": "NHtBu", "name": "tert-butylaminyl radical", "formula": "C4H10N", "smiles": "CC(C)(C)[NH]", "spin": "doublet", "⟨S²⟩_in_ωB97M-V": 0.754}], "run_times": ["search over shapes, conformers and spins, with the learned potential OrbMol-v2, 3 runs (15 to 31 atoms): 37 to 140 s each on 4 vCPUs (AMD EPYC).", "PBE0-D3(BJ) relaxations and vibrations, in the DFT code (31 atoms): 241 s on 16 vCPUs (AMD EPYC).", "single points in four functionals, with PBE0's charges and bond orders, in the DFT code (31 atoms): 134 s on 16 vCPUs (AMD EPYC).", "PBE0-D3(BJ) relaxations and vibrations, in the DFT code (16 atoms): 158 s on 8 vCPUs (AMD EPYC).", "single points in four functionals, with PBE0's charges and bond orders, in the DFT code (16 atoms): 76 s on 8 vCPUs (AMD EPYC).", "PBE0-D3(BJ) relaxations and vibrations, in the DFT code (15 atoms): 48 s on 4 vCPUs (AMD EPYC).", "single points in four functionals, with PBE0's charges and bond orders, in the DFT code (15 atoms): 65 s on 4 vCPUs (AMD EPYC).", "CCSD(T) in a triple-zeta basis, and MP2 in a quadruple-zeta one, in the DFT code (31 atoms): 41 s on one H200.", "CCSD(T) in a triple-zeta basis, and MP2 in a quadruple-zeta one, in the DFT code, 2 runs (15 to 16 atoms): 133 to 586 s each on 16 vCPUs (AMD EPYC).", "PBE0-D3(BJ) single points of the two unrelaxed fragments, in the DFT code (16 atoms): 14 s on 8 vCPUs (AMD EPYC)."]}